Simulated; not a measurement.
{"formula": "HoWB4", "space_group": "Pbam", "property": "surface energy and band edges", "of": {"face": "(1 0 0)", "termination": "B (out of HoWB), with B at 0.48 Å, HoW (out of HoWB) at 1.43 Å and B at 1.52 Å beneath it as cut"}, "method": {"name": "r²SCAN on a slab, with HSE06 for the band edges that are marked so", "program": "our DFT code", "known_error": "In our tests on ten faces, ionisation energies were on average 0.4 eV off in HSE06 and 0.8 in r²SCAN, and up to 1.1 and 1.7 too low (MgO), and seven faces' affinities 0.3 and 0.4 eV off on average, and up to 0.9 and 1.2; the surface energy is untested."}, "notes": ["The band edges given are the crystal's own.", "Broken B–B bonds may be left dangling, and a face that rebonds can have a far lower energy and other band edges.", "The surface stress is rough: in our test on one face of a metal, it went from 0.8 to 1.9 N/m with the mesh and the thickness.", "The cut isn't flat, but goes round some atoms.", "The band edges leave out the 4f levels of Ho, which may really lie in the gap and set the ionisation energy or the affinity.", "The slab is bare and stoichiometric. A learned potential (PET-OMat) chose its cut and starting positions, from which r²SCAN relaxed it, with its middle held. A reconstruction may have been missed.", "The values leave out spin–orbit coupling.", "The remaining notes are on the crystal's structure and ground state.", "Ho is calculated as trivalent, with its 4f electrons held in the core, so their moment and levels are left out. Its PAW file is pslibrary's, regenerated with an added f projector that was set by agreement with VASP.", "In an intermetallic compound, boride, carbide or silicide of a transition metal, the gap in r²SCAN can be too wide as well as too narrow.", "The ground state's values with spin–orbit coupling are our DFT code's without it, plus the changes that VASP finds in r²SCAN, since our DFT code can't add it with our PAW files that hold 4f electrons in the core."], "caution": "Some of these results are doubtful; see the notes after them.", "structure": {"cell": {"a": 6.009, "b": 11.61, "c": 3.608}, "sites": [["Ho", "4g", 0.1275, 0.1493, 0], ["W", "4g", 0.1303, 0.4159, 0], ["B", "4h", 0.0236, 0.6935, 0.5], ["B", "4h", 0.114, 0.5475, 0.5], ["B", "4h", 0.1335, 0.9681, 0.5], ["B", "4h", 0.213, 0.8136, 0.5]], "relaxed_in": "r²SCAN", "starting_structure": "a calculated one from the Materials Project", "slab": {"atoms": 72, "thickness_A": 18.0, "surface_cell": {"a": 3.61, "b": 11.61, "gamma": 90.0}}}, "values": {"surface_energy_J_per_m2": 2.9, "ionisation_energy_eV": 4.47, "electron_affinity_eV": 4.2, "ionisation_energy_hse06_eV": 4.58, "electron_affinity_hse06_eV": 4.18, "work_function_eV": 4.32, "gap_at_face_eV": 0.0, "tensile_surface_stress_averaged_over_directions_N_per_m": 1.2, "outer_atoms_move_out_from_slab_middle_A": {"B": -0.25}}, "ground_state": {"method": "r²SCAN", "program": "our DFT code", "energy_above_hull_meV_per_atom": 0, "magnetic_order_without_4f_moments": "none"}, "notes_on_the_results": {"notes": ["The face has states of its own at the Fermi level. Moments or a larger reconstruction could open a gap and lower the energy.", "HSE06 was run on a mesh that is coarse for a slab with no gap, so its band edges are less sure.", "The cut breaks 47.7 Ho–B (2.66 to 2.81 Å), 14.3 Ho–W (3.08 to 3.11 Å) and 9.5 B–B (1.77 to 1.80 Å) bonds per nm², for the two new faces together."]}, "run_times": {"this_property": ["The learned potential PET-OMat, first guess at the structure, which DFT may not use (24 atoms): 11 s on 4 vCPUs (AMD EPYC).", "The learned potential PET-OMat, screening and relaxations of candidate slabs, 3 runs (at most 128 atoms): from 48 s (1 face) to 4.1 min (14 faces) on 16 vCPUs, summing to 6.4 min.", "Our DFT code, r²SCAN relaxation in a fixed cell, 9 runs (cell with vacuum): from 12 s (24 atoms, 28 k-points, 7 steps) to 4.9 min (192 atoms, 12 k-points, 8 steps) on 16 vCPUs, summing to 17 min.", "Our DFT code, r²SCAN single point, 11 runs: from 20 s (48 atoms, 12 k-points, cell with vacuum) to 6.1 min (192 atoms, 30 k-points, cell with vacuum) on 16 vCPUs, summing to 20 min.", "Our DFT code, r²SCAN single point (24 atoms, 24 k-points, cell with vacuum): 22 s on 4 vCPUs (Intel Xeon).", "Our DFT code, HSE06 single point with band energies, 3 runs (24 atoms, 64 k-points): from 4.2 min (bands at 6 k-points) to 6.6 min (bands at 8 k-points) on 16 vCPUs (AMD EPYC), summing to 17 min.", "Our DFT code, r²SCAN single point with band energies, 2 runs (24 atoms, bands at 1 k-point): 10 s (72 k-points) and 14 s (64 k-points) on 4 vCPUs (Intel Xeon).", "Our DFT code, HSE06 single point, unfinished (120 atoms, 6 k-points, cell with vacuum): 5.0 h on 32 vCPUs (Intel Xeon).", "Our DFT code, HSE06 single point, 2 runs (cell with vacuum): 3.3 min (24 atoms, 24 k-points) and 22 min (48 atoms, 12 k-points) on 16 vCPUs (Intel Xeon).", "Together these used 183 vCPU-hours.", "These runs were for 3 cuts of its faces together."]}}